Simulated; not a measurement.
{"formula": "Pt4B", "space_group": "R-3m", "property": "optical response and colour of a metal", "method": {"name": "r²SCAN", "program": "dft", "known_error": "In our tests on 21 metals, its reflectance near 633 nm missed the measured one by 4 percentage points in the median, but by 19 to 28 in copper, TiN and AuAl₂, and in an earlier test by 38 in VN."}, "notes": ["The spectrum is that of independent particles, without local fields or spin–orbit coupling. The free electrons' damping isn't calculated, but taken as 0.1 eV. The transitions between bands are smeared by 0.1 eV, and their lifetimes, which would smooth peaks and dips, are left out.", "A reflectance is a flat surface's at normal incidence, and the colour is that of its mirror reflection in daylight. They and ε are means over polarisations. The film is free-standing and has that mean ε, and the sunlight is AM1.5G. The sphere is far smaller than the wavelength, and a value for a range is a mean over photon energy.", "The lowest plasmon is taken as the first energy at which ε₁ rises through zero with an ε₂ under 2, or under 5 if that zero is sharp."], "values": {"unscreened_plasma_energy_of_free_electrons_eV": 5.43, "least_unscreened_plasma_energy_over_polarisations_eV": 4.49, "polarisation_of_plasmon_and_onset": "across c", "lowest_plasmon_eV": null, "interband_onset_eV": null, "reflectance_percent": {"450 nm": 55, "550 nm": 57, "633 nm": 68, "650 nm": 70}, "permittivity_at_633_nm": {"ε1": -12, "ε2": 15}, "interband_ε2": {"0.5 eV": 113, "0.75 eV": 77, "1 eV": 43, "1.25 eV": 29, "1.5 eV": 21, "2 eV": 14, "3 eV": 13, "5 eV": 7.1}, "plasmonic_quality_−ε1/ε2_at_633_nm": 0.78, "colour_CIELAB": {"L*": 81, "a*": 7, "b*": 4, "C*": 8}, "sunlight_absorbed_by_an_opaque_piece_percent": 29, "daylight_through_a_10_nm_film_percent": 29, "width_of_hyperbolic_range_eV": 0.0, "absorption_of_a_small_sphere_in_water_um2_per_um3": {"400 to 700 nm": 17, "700 to 1350 nm": 3.2}, "mean_interband_ε2_from_800_to_2500_nm": 52}, "structure": {"cell": {"a": 5.558, "c": 15.843}, "sites": [["Pt", "6c", 0, 0, 0.0873], ["Pt", "18h", 0.1663, 0.8337, 0.2427], ["B", "6c", 0, 0, 0.3344]], "relaxed_in": "r²SCAN", "starting_structure": "a guess, made by putting other elements into another crystal's structure, and relaxing or resizing it with learned potentials"}, "ground_state": {"method": "r²SCAN", "program": "dft", "energy_above_hull_meV_per_atom": 25, "magnetic_order": "none"}, "notes_on_the_results": {"notes": ["The free electrons' plasma energy is 5.43 eV (5.8 across c and 4.5 along c). The plasmon is given for light polarised across c, where the crystal conducts best. That polarisation's ε₁ first rises through zero at 6.59 eV, but with an ε₂ of 5.6 that is too damped to count as a plasmon. That polarisation has no plasmon up to 24 eV.", "For light polarised across c, the ε₂ of the transitions between bands is already over 1 at 0.3 eV, the lowest energy that is looked at, so no onset is given.", "The absorption of a small sphere of it in water has no strong, clear peak between 0.5 and 5 eV, but rises to 65 μm² per μm³ by 5 eV. The sphere's plasmon needs ε₁ near −3.5 and a small ε₂.", "From 5.18 eV to 6.59 eV, ε₁ is negative for one polarisation and positive for another, and that is the widest of several such stretches. But to count as hyperbolic it has to be larger in size than ε₂ in both, and no such range is 0.05 eV wide. Within that stretch it comes nearest at 5.64 eV, where ε is −1.0 + 6.7i across c and 0.79 + 5.3i along c.", "The remaining notes are on the crystal's structure and ground state.", "Another structure of this formula, one from our own calculations in space group Pmma, lies 8 meV per atom below the crystal."]}, "run_times": {"this_property": ["r²SCAN single point with independent-particle optics (10 atoms, 448 k-points, 84 empty bands): 72 min on 4 vCPUs (AMD EPYC)."]}}